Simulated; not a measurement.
{"formula": "Sr2Ir2AlSi", "space_group": "P4mm", "property": "plasma frequency and Fermi velocity", "method": {"name": "r²SCAN", "program": "The DFT code and BoltzTraP2 26.3.1", "known_error": "In our tests on 28 metals, its plasma frequencies missed the measured ones by 13% in the median and were mostly too high, most of all in the magnets Fe and FeSn, at 1.7 and 2.6 times the measured."}, "notes": ["BoltzTraP2 interpolated the bands from 147 irreducible k-points. The sums over the Fermi surface are at 300 K, without spin–orbit coupling. The plasma frequency is Drude's, unscreened. All electrons are taken to have one mean free path λ, which isn't calculated. Correlations that make electrons heavier are left out."], "structure": {"cell": {"a": 4.257, "c": 7.854}, "sites": [["Sr", "1a", 0, 0, 0], ["Sr", "1b", 0.5, 0.5, 0.3707], ["Ir", "2c", 0.5, 0, 0.6946], ["Al", "1a", 0, 0, 0.531], ["Si", "1b", 0.5, 0.5, 0.8352]], "relaxed_in": "r²SCAN", "starting_structure": "a calculated one from the Open Quantum Materials Database"}, "values": {"plasma_frequency_eV": 3.26, "rms_fermi_velocity_1e5_m_per_s": 4.56, "resistivity_times_mean_free_path_1e-16_ohm_m2": 21.7, "lowest_plasma_frequency_eV": 3.23, "highest_plasma_frequency_eV": 3.32, "resistivity_times_mean_free_path_along_best_axis_1e-16_ohm_m2": 21.6, "resistivity_times_mean_free_path_along_worst_axis_1e-16_ohm_m2": 21.8}, "ground_state": {"method": "r²SCAN", "program": "dft", "energy_above_hull_meV_per_atom": 27, "magnetic_order": "none"}, "notes_on_the_results": {"notes": ["The plasma frequency is 3.23 eV in the ab plane and 3.32 along c, with a root mean square of 3.26. On their own k-mesh, these sums have 0.47 states per eV and atom at the Fermi level.", "The resistivity times λ is 21.8 × 10⁻¹⁶ Ω m² in the ab plane and 21.6 along c, with a harmonic mean of 21.7."]}, "run_times": {"this_property": ["r²SCAN single point with band energies, 2 runs (6 atoms, 300 k-points): 18 s (bands at 65 k-points) and 19 s (bands at 147 k-points) on 4 vCPUs (AMD EPYC).", "r²SCAN single point with band energies (6 atoms, 300 k-points, bands at 320 k-points): 10 s on 16 vCPUs (AMD EPYC).", "BoltzTraP2, band interpolation and Boltzmann transport, 2 runs (6 atoms, 4 bands): 4 s (65 irreducible k-points) and 4 s (147 irreducible k-points) on 4 vCPUs (AMD EPYC).", "Together these used 5.7 vCPU-minutes."]}}